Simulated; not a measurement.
{"formula": "Co3Zn2Ga2", "space_group": "R-3m", "property": "relaxed structure and formation energy", "method": {"name": "r²SCAN", "program": "dft", "known_error": "On magnetic metals in our tests, it missed measured formation enthalpies by 0.08 eV per atom and volumes by 2% on average. Its competing phases and elements may have used any of our builds. Put on one zero, their energies agreed within 0.13 meV per atom in nine of ten, but about one magnetic run in fifty ended in another state."}, "notes": ["A learned potential took the relaxation's first steps, and DFT finished it. No distortion of lower symmetry was looked for, except any that an order of spins or orbitals brings, so the crystal may be unstable against one.", "The hull is built from a list of measured and predicted phases of these elements, in the same method. Most of those were relaxed by a learned potential and then loosely by DFT, which in a few left the potential's cell as it was.", "In our tests the cohesive energies of 22 transition metals missed by 0.4 eV per atom on average, and a compound carries its elements' errors in proportion.", "The states at the Fermi level are averaged over about 0.1 eV.", "A label such as Co1 counts that element's sites, in the structure's order.", "The formation energy is relative to ferromagnetic fcc Co (lower in r²SCAN than its usual form), hcp Zn and α-Ga.", "Our list of phases has no other structure of this formula, so none was compared.", "r²SCAN puts the magnetic metals Cr, Fe and Co too low in energy beside many of their compounds, so one that has been made can seem unstable, most of all where that element is among its competing phases. In our tests, the formation energies of CoSb, Co₂P, Zr₂Co, HfCo₂, FeGe, FeSi and Cr₃Si lay about 0.1 to 0.2 eV per atom above measured ones, but those of Pt's alloys with Cr or Fe (CrPt₃, FePt, FePt₃ and Fe₃Pt) lay about as far below.", "r²SCAN can give a metal moments that are too large, or that the real one lacks, and can choose the wrong order."], "caution": "Some of these results are doubtful; see the notes after them.", "values": {"formation_energy_eV_per_atom": -0.005, "energy_above_hull_meV_per_atom": 132, "cohesive_energy_eV_per_atom": 3.26, "band_gap_eV": 0.0, "states_at_fermi_level_per_eV_per_atom": 0.55, "unenhanced_sommerfeld_coefficient_mJ_per_K2_per_mol_of_atoms": 1.3, "density_g_per_cm3": 8.23, "volume_Å3_per_atom": 12.88, "magnetic_order": "antiferromagnetic", "kind_of_order_is_decided_in_this_method": true, "net_moment_μB_per_formula_unit": 0.0, "dimensions_of_bonding": 3, "is_polar": false, "nearest_neighbours_Å": {"Co–Ga": 2.38, "Co–Zn": 2.44}, "neighbours": {"Co1": "6 Ga at 2.50 Å, 2 Zn at 2.53 Å and 6 Co at 2.77 Å", "Co2": "4 Ga (3 at 2.38 and 1 at 2.46 Å), 4 Zn (1 at 2.44 and 3 at 2.53 Å) and 3 Co at 2.77 Å", "Zn": "5 Co (1 at 2.44 and 4 at 2.53 Å), 3 Zn at 2.72 Å and 3 Ga at 2.81 Å", "Ga": "7 Co (3 at 2.38, 1 at 2.46 and 3 at 2.50 Å) and 3 Zn at 2.81 Å"}, "shortest_distances_of_other_pairs_Å": {"Ga–Ga": 2.98}, "lowest_mixture_of_other_formulas": [{"formula": "CoGa", "space_group": "Pm-3m", "share_of_atoms": 0.571, "formation_energy_eV_per_atom": -0.189, "structure_is_from": "the Materials Project"}, {"formula": "Co2Zn3", "space_group": "P4_132", "share_of_atoms": 0.312, "formation_energy_eV_per_atom": -0.069, "structure_is_from": "our own calculations"}, {"formula": "Co2Zn11", "space_group": "I-43m", "share_of_atoms": 0.116, "formation_energy_eV_per_atom": -0.065, "structure_is_from": "the Materials Project"}], "energy_above_that_mixture_meV_per_atom": 132}, "structure": {"cell": {"a": 4.006, "c": 19.464}, "sites": [["Co", "3a", 0, 0, 0], ["Co", "6c", 0, 0, 0.2554], ["Zn", "6c", 0, 0, 0.13], ["Ga", "6c", 0, 0, 0.3817]], "relaxed_in": "r²SCAN", "before_relaxation": {"source": "a calculated one from the Alexandria database", "space_group": "R-3m", "cell": {"a": 4.054, "c": 19.412}, "sites": [["Co", "3a", 0, 0, 0], ["Co", "6c", 0, 0, 0.2582], ["Zn", "6c", 0, 0, 0.131], ["Ga", "6c", 0, 0, 0.3852]]}}, "notes_on_the_results": {"notes": ["In its magnetic order, a distortion shifts atoms by up to 0.01 Å, which is averaged out in the structure that is given."]}, "run_times": {"relaxation_and_ground_state": ["The learned potential PET-OMat, first guess at the structure, which DFT may not use (7 atoms): 7 s on 4 vCPUs (AMD EPYC).", "r²SCAN single point, 9 runs: from 8 s (7 atoms, 500 k-points, light settings) to 32 s (14 atoms, 256 k-points, spin-polarised, light settings) on 4 vCPUs (AMD EPYC), summing to 2.7 min.", "r²SCAN single point, 8 runs (spin-polarised): from 9 s (14 atoms, 256 k-points, light settings) to 33 s (14 atoms, 648 k-points) on 16 vCPUs (AMD EPYC), summing to 2.0 min.", "r²SCAN relaxation, 3 runs (spin-polarised): from 14 s (7 atoms, 500 k-points, 7 steps) to 23 s (14 atoms, 240 k-points, 4 steps) on 16 vCPUs (AMD EPYC), summing to 52 s.", "r²SCAN single point with band energies (14 atoms, 648 k-points, bands at 348 k-points, spin-polarised): 58 s on 16 vCPUs (AMD EPYC).", "Together these used 73 vCPU-minutes."]}}